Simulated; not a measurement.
{"formula": "BaWN3", "space_group": "C2/m", "property": "Seebeck coefficient against doping and temperature", "of": {"carriers": "electrons"}, "method": {"name": "Boltzmann equation at a constant relaxation time, on r²SCAN's bands with spin–orbit coupling", "program": "The DFT code and BoltzTraP2 26.3.1", "known_error": "In our only tests with gaps over 1 eV in r²SCAN, on three oxides and TiCoSb, whose gaps reach 2.2 eV, it fell short of all 14 measured coefficients, typically by a third."}, "notes": ["BoltzTraP2 interpolated the bands from 247 k-points that symmetry leaves distinct, and misses further points near the edges by about 1 meV.", "Each mass is that of one parabolic band with as many electrons and the same conductivity or Seebeck coefficient. Those are of the electrons alone, and count the undoped crystal's own among them.", "While one sign of carrier conducts, the coefficient depends on how the relaxation time changes with energy, and not on its length. The second set of values has scattering in proportion to the density of states, which in doped crystals missed measurements by more, nearly always falling short, and sometimes had the wrong sign.", "The highest power factor is sought among the dopings of 10¹⁷ to 10²¹ per cm³ that give the coefficient the carriers' own sign, and leave the Fermi level within 0.5 eV of the gap.", "Doping only moves the Fermi level in the static crystal's bands, which is crude at 10²¹ per cm³. Phonon drag and polarons are left out, and whether the crystal can be so doped or so heated isn't calculated.", "The remaining notes are on the crystal's structure and ground state.", "The gap in r²SCAN is typically 20 to 30% too narrow, by our tests."], "caution": "Some of these results are doubtful; see the notes after them.", "structure": {"cell": {"a": 13.848, "b": 3.894, "c": 6.499, "beta": 105.52}, "sites": [["Ba", "4i", 0.1025, 0, 0.312], ["W", "4i", 0.3396, 0, 0.1194], ["N", "4i", 0.1903, 0, 0.9794], ["N", "4i", 0.3573, 0, 0.4014], ["N", "4i", 0.4656, 0, 0.0536]], "relaxed_in": "r²SCAN", "starting_structure": "a calculated one from the Materials Project"}, "values": {"net_doping_per_cm3": [1e+18, 1e+19, 1e+20, 1e+21], "seebeck_coefficient_microvolt_per_K": {"300 K": [-686, -488, -290, -102], "600 K": [-745, -547, -348, -152], "900 K": [-707, -578, -380, -182]}, "seebeck_coefficient_with_scattering_by_density_of_states_microvolt_per_K": {"300 K": [-660, -462, -268, -108], "600 K": [-742, -544, -347, -155], "900 K": [-723, -574, -376, -177]}, "seebeck_coefficient_by_axis_microvolt_per_K": {"best conducting": {"300 K": [-692, -493, -296, -106], "600 K": [-742, -544, -345, -143], "900 K": [-736, -562, -364, -160]}, "second": {"300 K": [-630, -432, -234, -68], "600 K": [-805, -607, -415, -274], "900 K": [-680, -702, -508, -318]}, "third": {"300 K": [-676, -478, -276, -32], "600 K": [-705, -506, -306, -104], "900 K": [-180, -545, -356, -174]}}, "conductivity_over_relaxation_time_1e18_per_ohm_m_s": {"300 K": [0.01, 0.1, 1.0, 8.4], "600 K": [0.0081, 0.081, 0.81, 7.3], "900 K": [0.0076, 0.07, 0.7, 6.5]}, "conductivity_over_relaxation_time_by_axis_1e18_per_ohm_m_s": {"best conducting": {"300 K": [0.027, 0.27, 2.6, 23], "600 K": [0.022, 0.22, 2.2, 20], "900 K": [0.019, 0.18, 1.8, 16]}, "second": {"300 K": [0.0025, 0.025, 0.23, 1.2], "600 K": [0.0017, 0.017, 0.17, 1.6], "900 K": [0.0028, 0.024, 0.24, 2.7]}, "third": {"300 K": [0.0012, 0.012, 0.12, 0.83], "600 K": [0.00081, 0.0081, 0.078, 0.54], "900 K": [0.0009, 0.0059, 0.058, 0.47]}}, "undoped_seebeck_coefficient_microvolt_per_K": {"900 K": 50}, "undoped_seebeck_coefficient_with_scattering_by_density_of_states_microvolt_per_K": {"900 K": -128}, "undoped_seebeck_coefficient_by_axis_microvolt_per_K": {"best conducting": {"900 K": -416}, "second": {"900 K": 680}, "third": {"900 K": 556}}, "undoped_conductivity_over_relaxation_time_1e18_per_ohm_m_s": {"900 K": 0.0028}, "undoped_conductivity_over_relaxation_time_by_axis_1e18_per_ohm_m_s": {"best conducting": {"900 K": 0.0047}, "second": {"900 K": 0.0025}, "third": {"900 K": 0.0012}}, "undoped_carriers_of_each_sign_per_cm3": {"900 K": 1.9e+17}, "fermi_level_above_the_conduction_band_bottom_eV": {"300 K": [-0.15, -0.09, -0.03, 0.05], "600 K": [-0.35, -0.23, -0.11, 0.03], "900 K": [-0.56, -0.38, -0.2, 0.0]}, "conductivity_mass_in_electron_masses": {"300 K": [2.8, 2.8, 2.8, 3.3], "600 K": [3.5, 3.5, 3.5, 3.9], "900 K": [4.0, 4.0, 4.0, 4.3]}, "seebeck_mass_in_electron_masses": {"300 K": [4.4, 4.4, 4.4, 3.7], "600 K": [3.5, 3.5, 3.5, 3.1], "900 K": [3.0, 3.0, 3.0, 2.7]}, "highest_power_factor_over_relaxation_time_1e10_W_per_m_K2_s": {"300 K": 11, "600 K": 17, "900 K": 22}, "doping_at_that_power_factor_per_cm3": {"300 K": 4e+20, "600 K": 7e+20, "900 K": 1e+21}, "seebeck_coefficient_at_that_power_factor_microvolt_per_K": {"300 K": -178, "600 K": -184, "900 K": -186}, "gap_of_these_bands_eV": 1.39}, "ground_state": {"method": "r²SCAN", "program": "dft", "energy_above_hull_meV_per_atom": 46, "magnetic_order": "none"}, "notes_on_the_results": {"notes": ["The undoped crystal's own electrons and holes change the coefficient by 10 μV/K or more up to 10¹⁸ per cm³ at 900 K, and the second set's often at heavier doping and lower temperature too. Those values hang on the gap, and on giving electrons and holes the same relaxation time. r²SCAN usually makes a gap too narrow. HSE06 gives these bands a gap of 2.02 eV.", "The bands have a gap of 1.39 eV, against a gap of 1.41 eV without spin–orbit coupling.", "Within 0.3 eV of their bottom, the conduction bands have minima at Γ (one valley) and at the zone-boundary point k = (0.5, 0.5, −0.5) (2 valleys, 0.26 eV higher). Here k is in the reciprocal axes of the conventional cell. Valleys with a barrier of under 15 meV between them count as one.", "The undoped values hang on the gap, and the coefficient above all on the assumption that electrons and holes have the same relaxation time. At 900 K the two sets disagree even in its sign, so the bands alone don't settle it. At 300 and 600 K the gap is too wide for the sums to give them.", "The values without an axis are for grains of all orientations side by side. In so low a symmetry the axes are the conductivity's principal ones, which are found anew at each doping and temperature. It can conduct under 5% as well along the third as it does at best, so the coefficient there is of little use, and a few carriers of the other sign can set it.", "The remaining notes are on the crystal's structure and ground state.", "Another structure of this formula, one from the Materials Project in space group P2_1/c, lies 9 meV per atom below the crystal."]}, "run_times": {"this_property": ["r²SCAN+SOC single point with band energies, 2 runs (10 atoms, 72 k-points): 8 s (bands at 69 k-points) and 50 s (bands at 214 k-points) on 16 vCPUs.", "BoltzTraP2, band interpolation and Boltzmann transport (10 atoms, 5 bands, 247 irreducible k-points): 3 s on 4 vCPUs (Intel Xeon).", "BoltzTraP2, band interpolation and search for valleys (10 atoms, 5 bands, 247 irreducible k-points): 2 s on 4 vCPUs (Intel Xeon).", "Together these used 16 vCPU-minutes."]}}